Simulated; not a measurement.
{"series": "Core levels after adsorption of the compounds MF6 on bare Co(0001)", "what_changes": "the central atom M", "about": "These values are gathered from the members' own records, and the series may have further members that aren't given here. A pair of members is compared in the methods that have both. The methods disagree on it if two put it in opposite orders, each by more than any stated margin, and it's otherwise too close to tell if one is within that margin. Signs are counted likewise. A percentage is null where the mean size is within the margin. Agreement between methods doesn't show that they're right.", "quantities": [{"quantity": "shift of the named atom's line from the free molecule's, in eV", "methods_and_checks": ["Plane-wave PAW DFT in VASP 6.6.1, as the difference of total energies with and without a core hole, corrected on a surface for the hole's periodic images. Each functional takes the same structure, which r²SCAN+rVV10 in our DFT code relaxed, mostly from a learned potential's proposal. Each element's binding energies are tied to one measured line, so the functionals' agreement on their size shows little, and it's their changes between members that test them. The runs have a frozen core, and on our test molecules r²SCAN's 2p shifts of Al, Si, P and S were on average 6 to 7% larger than all-electron PySCF's, by up to 0.6 eV, and some metals' were off by as large a share or more. A small shift whose initial- and final-state parts nearly cancel can be off by a larger one. A member with unlike atoms of an element gives the sort that its note names. Unless the quantity names an element, that atom can be of another element from one member to the next, as the one that binds comes first. Outside metals each face has its own zero, its vacuum level, so a change of binding energy between faces includes that of their potentials, and spectra wouldn't show it as it stands. Members can differ in their site and coverage, and their own records have the known errors."], "members": [{"member": "MoF6", "note": "3d5/2 of Mo in MoF6, bonded to 6 F; counted from free MoF6's Mo bonded to 6 F; its own record has a doubt; its sort is unchecked against measurements", "r²SCAN": -8.77, "RPBE": -8.14, "PBEsol": -7.73}, {"member": "WF6", "note": "4f7/2 of W in WF6, bonded to 6 F, and to Co of the surface; counted from free WF6's W bonded to 6 F; its own record has a doubt; its sort is unchecked against measurements", "r²SCAN": -7.05, "RPBE": -6.5, "PBEsol": -6.17}], "agreement": {"margin": 0.1, "all methods": {"on_each_member's_sign": {"agree": 2, "disagree": 0}, "on_each_pair's_order": {"agree": 1, "disagree": 0}}, "RPBE against r²SCAN": {"on_each_member's_sign": {"agree": 2, "disagree": 0}, "on_each_pair's_order": {"agree": 1, "disagree": 0}, "mean_difference": 0.59, "mean_absolute_difference_as_percent_of_the_mean_size": 7.5, "mean_absolute_difference_in_changes_between_members_as_percent_of_their_mean_size": 4.7}, "PBEsol against r²SCAN": {"on_each_member's_sign": {"agree": 2, "disagree": 0}, "on_each_pair's_order": {"agree": 1, "disagree": 0}, "mean_difference": 0.96, "mean_absolute_difference_as_percent_of_the_mean_size": 12.1, "mean_absolute_difference_in_changes_between_members_as_percent_of_their_mean_size": 9.3}}}, {"quantity": "F 1s binding energy from the Fermi level, in eV", "methods_and_checks": ["Plane-wave PAW DFT in VASP 6.6.1, as the difference of total energies with and without a core hole, corrected on a surface for the hole's periodic images. Each functional takes the same structure, which r²SCAN+rVV10 in our DFT code relaxed, mostly from a learned potential's proposal. Each element's binding energies are tied to one measured line, so the functionals' agreement on their size shows little, and it's their changes between members that test them. The runs have a frozen core, and on our test molecules r²SCAN's 2p shifts of Al, Si, P and S were on average 6 to 7% larger than all-electron PySCF's, by up to 0.6 eV, and some metals' were off by as large a share or more. A small shift whose initial- and final-state parts nearly cancel can be off by a larger one. A member with unlike atoms of an element gives the sort that its note names. Unless the quantity names an element, that atom can be of another element from one member to the next, as the one that binds comes first. Outside metals each face has its own zero, its vacuum level, so a change of binding energy between faces includes that of their potentials, and spectra wouldn't show it as it stands. Members can differ in their site and coverage, and their own records have the known errors."], "members": [{"member": "MoF6", "note": "1s of F in MoF6, bonded to Mo, and to Co of the surface; its own record has a doubt; its sort is unchecked against measurements", "r²SCAN": 683.96, "RPBE": 684.01, "PBEsol": 684.19}, {"member": "WF6", "note": "1s of F in WF6, bonded to W, and to 2 Co of the surface; its own record has a doubt; its sort is unchecked against measurements", "r²SCAN": 683.73, "RPBE": 683.64, "PBEsol": 683.76}], "agreement": {"margin": 0.1, "all methods": {"on_each_member's_sign": {"agree": 2, "disagree": 0}, "on_each_pair's_order": {"agree": 1, "disagree": 0}}, "RPBE against r²SCAN": {"on_each_member's_sign": {"agree": 2, "disagree": 0}, "on_each_pair's_order": {"agree": 1, "disagree": 0}, "mean_difference": -0.02, "mean_absolute_difference_as_percent_of_the_mean_size": 0.0, "mean_absolute_difference_in_changes_between_members_as_percent_of_their_mean_size": 60.9}, "PBEsol against r²SCAN": {"on_each_member's_sign": {"agree": 2, "disagree": 0}, "on_each_pair's_order": {"agree": 1, "disagree": 0}, "mean_difference": 0.13, "mean_absolute_difference_as_percent_of_the_mean_size": 0.0, "mean_absolute_difference_in_changes_between_members_as_percent_of_their_mean_size": 87.0}}}, {"quantity": "shift from the substrate's own line, of a surface atom that the species has changed, in eV", "methods_and_checks": ["Plane-wave PAW DFT in VASP 6.6.1, as the difference of total energies with and without a core hole, corrected on a surface for the hole's periodic images. Each functional takes the same structure, which r²SCAN+rVV10 in our DFT code relaxed, mostly from a learned potential's proposal. Each element's binding energies are tied to one measured line, so the functionals' agreement on their size shows little, and it's their changes between members that test them. The runs have a frozen core, and on our test molecules r²SCAN's 2p shifts of Al, Si, P and S were on average 6 to 7% larger than all-electron PySCF's, by up to 0.6 eV, and some metals' were off by as large a share or more. A small shift whose initial- and final-state parts nearly cancel can be off by a larger one. A member with unlike atoms of an element gives the sort that its note names. Unless the quantity names an element, that atom can be of another element from one member to the next, as the one that binds comes first. Outside metals each face has its own zero, its vacuum level, so a change of binding energy between faces includes that of their potentials, and spectra wouldn't show it as it stands. Members can differ in their site and coverage, and their own records have the known errors."], "members": [{"member": "MoF6", "note": "2p3/2 of surface Co bonded to 9 Co, and to F of the species; its own record has a doubt; its sort is unchecked against measurements", "r²SCAN": -0.15, "RPBE": -0.18, "PBEsol": -0.17}, {"member": "WF6", "note": "2p3/2 of surface Co bonded to 9 Co, and to F of the species; its own record has a doubt; its sort is unchecked against measurements", "r²SCAN": -0.11, "RPBE": -0.16, "PBEsol": -0.16}], "agreement": {"margin": 0.1, "all methods": {"on_each_member's_sign": {"agree": 2, "disagree": 0}, "on_each_pair's_order": {"agree": 0, "disagree": 0, "too_close_to_tell": 1}}, "RPBE against r²SCAN": {"on_each_member's_sign": {"agree": 2, "disagree": 0}, "on_each_pair's_order": {"agree": 0, "disagree": 0, "too_close_to_tell": 1}, "mean_difference": -0.04, "mean_absolute_difference_as_percent_of_the_mean_size": 30.8, "mean_absolute_difference_in_changes_between_members_as_percent_of_their_mean_size": null}, "PBEsol against r²SCAN": {"on_each_member's_sign": {"agree": 2, "disagree": 0}, "on_each_pair's_order": {"agree": 0, "disagree": 0, "too_close_to_tell": 1}, "mean_difference": -0.035, "mean_absolute_difference_as_percent_of_the_mean_size": 26.9, "mean_absolute_difference_in_changes_between_members_as_percent_of_their_mean_size": null}}}]}